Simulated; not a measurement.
{"what": "Modifying a surface, as before an etch: added HF, on fluorinated anatase TiO₂(001), with 4.7 terminal F per nm²", "coverage": "2 HF molecules in the cell, which is 1.6 per nm², or 2/9 for each (1×1) cell of the unreconstructed face", "series": "The coverage changes, through 1, 2, 4, 6 and 8 in the cell.", "method": "Plane-wave PAW DFT in our DFT code, with a smooth cutoff centred on 570 eV, a Γ-centred 2×2 mesh, a dipole correction, and Gaussian smearing of 0.02 eV, extrapolated to zero. Slabs and gases were relaxed in r²SCAN+rVV10. RPBE, rev-vdW-DF2 and HSE06 are single points on the r²SCAN+rVV10 structures and lattice, and of those only rev-vdW-DF2 has dispersion. The cell keeps the untreated lattice, so a modified layer can be strained. Energies have no zero-point, thermal or spin–orbit terms, and none is a barrier. Each slab's energy had a search for lower electronic states, spin-polarised ones included (a lighter one in HSE06). Each gas is the lowest of a few shapes, in each functional's own lowest spin, which needn't be the measured ground state.", "starting_surface": "Ti₃₆F₁₂O₆₆, over 128.3 Å². The slab was cut from the bulk crystal, with 4 trilayers, of which the lowest 2 are held. In every third row of its Ti–O–Ti bridges each O was exchanged for two F, at places that were sought with the learned potential PET-MAD and ranked in r²SCAN+rVV10. Its back has the same ending, which is held too. The spacing of the opened rows is this cell's, and the slab leaves out the real clean face's reconstruction.", "search": "Basin hopping with short anneals, on the learned potentials PET-MAD-XS and PET-MAD-S (1.6), which have no spin, tried 4,130 structures, with the added atoms on the surface, in its bonds and beneath it. From the lowest, 400 more were tried on another learned potential. The surface's own atoms could move, but none was added or lost. A structure didn't count if a molecule had come off (but for a hydride that hydrogen bonds hold), if two like added atoms had bonded, if one lay among the held atoms, or if it stood over 6 Å above the starting top. DFT calculated 20 of them and relaxed 14, with PET-MAD-S choosing the optimiser's steps. The lowest in this cell needn't be the real surface's form, nor one that it can reach.", "known_errors": "This surface's values haven't been checked against measurements. On elemental metals, r²SCAN+rVV10 overbound 14 measured adatoms by a mean 12% of their bonds (0.41 eV), and RPBE erred by 5%. Against nine measured enthalpies of reactions among main-group gases, the bare electronic energies were off by a mean 2% (0.16 eV) in r²SCAN+rVV10, 8% in RPBE, 5% in rev-vdW-DF2 and 2% in HSE06. Against four of tungsten's fluorides, which also lack spin–orbit coupling, r²SCAN+rVV10 overbound by a mean 7% (0.9 eV). Removal energies haven't been checked against measurements, and aren't etch rates. They can jump by several eV between coverages, with how well the hole heals. Of about 1,600 whose remaining atoms another calculation also reached, a fifth were over 10% lower with the rest in its lowest known form. RPBE's removal energies can be far below the others'. In one test each on Si, TiN and HfO₂, relaxing the slabs in RPBE at its own volume raised them by 1, 5 and 19% (up to 0.65 eV), which closed under a fifth of that difference. A second search, twice as hard and from another seed, ended over 0.05 eV a cell above or below the first in 3 of 78 plain overlayers, and in 33 of 76 rebuilt layers. Those 33 differed by a median 3% of the mean reaction energy (0.04 eV), and four by over 10%. On the same structures and one k-point, VASP differed from our DFT code by a mean 0.7% in both 173 reaction energies (0.01 eV) and 100 removal energies (0.03 eV). Lower structures can still have been missed. A rebuilt layer's shift of levels depends on the structure that its search ended in, which all the methods share. In 76 such layers a second search moved it by a mean 22% (0.24 eV) in r²SCAN+rVV10, and by up to 2 eV, with a change of sign. It moved 78 plain overlayers' shifts by a mean 4%, and seven of those by 0.05 to 0.5 eV.", "lowest_structure_in_r²SCAN+rVV10": "Back bonds broken in the cell: 1. Added atoms that lie beneath a neighbour, other than H on N, O or a halogen: 0. Still whole: 0 of the 2 HF. Formed, and still on the surface: 1 H₂O (1 bonded to an atom of the surface).", "reaction_energies_eV (negative is downhill)": [{"reaction": "HF(g) → HF(surface, split or whole)", "mean_from_the_starting_surface": {"r²SCAN+rVV10": -1.35, "RPBE": -0.61, "rev-vdW-DF2": -1.11, "HSE06": -1.01}, "methods_on_its_sign": "they agree", "mean_from_1_to_2_in_the_cell": {"r²SCAN+rVV10": -1.54, "RPBE": -0.92, "rev-vdW-DF2": -1.33, "HSE06": -1.33}}], "taking_off_an_atom": {"about": "The energy to take one atom of the surface into the gas, alone or with ligands from within 5 Å. PET-MAD-S ranked up to 12 unlike atoms that have enough within that reach, mostly with only their own and the nearest others, and DFT relaxed what the easiest of those left behind. That had no further search, so each value is an upper bound on its reaction's energy in this cell. A lone atom was taken from a modified site. Bonds and moves are net changes, since a like atom can drop into the hole. Only these products were tried.", "from_this_surface": [{"leaves_as": "TiF₄(g)", "its_unpaired_electrons_in_r²SCAN+rVV10": 0, "energy_eV": {"r²SCAN+rVV10": 3.45, "RPBE": 1.13, "rev-vdW-DF2": 2.66, "HSE06": 2.57}, "methods_on_the_sign": "they agree", "bonds_cut": {"Ti–O": 4, "Ti–F": 4}, "net_bonds_gained_by_the_rest": {"Ti–O": 1}, "its_ligands": "It had 2 of its 4 ligands, and took 2 from other atoms.", "atoms_tried": 8, "largest_move_of_the_rest_Å": 2.77}, {"leaves_as": "H₂O(g)", "its_unpaired_electrons_in_r²SCAN+rVV10": 0, "energy_eV": {"r²SCAN+rVV10": 1.37, "RPBE": 0.59, "rev-vdW-DF2": 1.15, "HSE06": 1.09}, "methods_on_the_sign": "they agree", "bonds_cut": {"Ti–O": 1}, "its_ligands": "It had 2 of its 2 ligands already.", "atoms_tried": 3, "largest_move_of_the_rest_Å": 0.55, "with_the_rest_in_its_lowest_known_form": {"about": "Another calculation reached a lower structure of the remaining atoms, as the surface with O replaced by 2 F (1 in the cell). Getting there from this one may take several hops, which weren't calculated.", "energy_eV": {"r²SCAN+rVV10": 1.13, "RPBE": 0.37, "rev-vdW-DF2": 0.93, "HSE06": 0.88}}}]}, "the_modified_layer": {"about": "All in r²SCAN+rVV10, as means over each group. For the surface's own atoms, two numbers are the values before and after the modification. Bonds are judged by distance. A back bond joins two of the starting surface's atoms, other than H and terminal groups, and counts as broken once it's 25% longer or another atom has gone into it. ICOHP (more negative for a stronger covalent bond, and not a bond energy) and the bond order ICOBI come from our DFT code's own, still provisional projection, and compare only between bonds of the same elements. Bader's charges are left out where their basins are in doubt. Löwdin's depend on the projection, and show only trends. The starting surface already has atoms like the added ones, so which count as added, here and in the structure, goes only by matching their places, and differs from the net change. That also counts any contact that has only slipped across our limit for a bond, with hardly a move.", "added_atoms": [{"atoms": "1 F, bonded to 2 Ti", "height_over_those_Å": 0.3, "Bader_charge_e": -0.72, "Löwdin_charge_e": -0.47, "F–Ti": {"length_Å": 1.972, "range_Å": [1.86, 2.08], "ICOHP_eV": -3.45, "ICOBI": 0.4}}, {"atoms": "1 F, bonded to 1 Ti", "height_over_those_Å": 1.76, "Bader_charge_e": -0.62, "Löwdin_charge_e": -0.41, "F–Ti": {"length_Å": 1.772, "ICOHP_eV": -6.15, "ICOBI": 0.91}}, {"atoms": "2 H, bonded to 1 O", "height_over_those_Å": 0.48, "Bader_charge_e": 0.65, "Löwdin_charge_e": 0.45, "H–O": {"length_Å": 0.971, "ICOHP_eV": -9.12, "ICOBI": 0.75}}], "net_change_in_the_count_of_F_atoms, by_their_bonds_to_atoms_other_than_H": {"F with 2": 2}, "lowest_and_highest_added_atom_over_the_starting_top_Å": [-1.22, 1.13], "mean_distance_to_the_nearest_like_added_atom_Å": {"F": 2.46, "H": 1.59}, "the_surface's_atoms": [{"atoms": "1 O, bonded to 2 H of the added atoms", "rise_Å": 1.2, "Bader_charge_e": [-1.08, -1.22], "change_of_Löwdin_charge_e": -0.04, "back_bonds_an_atom": {"before": 2.0, "kept": 1.0, "broken": 1.0}, "kept_back_bonds": {"to": "Ti", "length_Å": [1.786, 2.117], "ICOHP_eV": [-6.51, -2.83], "ICOBI": [1.068, 0.353]}}, {"atoms": "1 Ti, bonded to 1 F of the added atoms", "rise_Å": -0.24, "Bader_charge_e": [2.35, 2.43], "change_of_Löwdin_charge_e": 0.02, "back_bonds_an_atom": {"before": 4.0, "kept": 4.0}, "kept_back_bonds": {"to": "O", "length_Å": [1.927, 1.95], "ICOHP_eV": [-4.51, -4.31], "ICOBI": [0.688, 0.646]}}, {"atoms": "1 Ti, bonded to 2 F of the added atoms", "rise_Å": 0.27, "Bader_charge_e": [2.32, 2.4], "change_of_Löwdin_charge_e": 0.08, "back_bonds_an_atom": {"before": 5.0, "kept": 4.0, "broken": 1.0}, "kept_back_bonds": {"to": "O", "length_Å": [1.894, 1.96], "ICOHP_eV": [-4.75, -4.26], "ICOBI": [0.701, 0.639]}}], "broken_back_bonds_in_the_cell": 1}, "levels_eV": {"about": "The edges are the highest filled and lowest empty levels on the mesh, from the vacuum over the top face. The whole slab's are often states of its untreated back, so the upper half's take only levels with a third or more of their weight above about the starting slab's middle, and can jump by 1 eV or more as a level crosses that share. They are a thin slab's, which may be surface states, and aren't the bulk's ionisation energy or electron affinity.", "edges": {"r²SCAN+rVV10": {"before": {"whole_slab": [-8.92, -6.04], "upper_half": [-8.92, -6.04]}, "after": {"whole_slab": [-8.29, -5.5], "upper_half": [-8.29, -5.5]}}, "HSE06": {"before": {"whole_slab": [-9.75, -5.72], "upper_half": [-9.75, -5.72]}, "after": {"whole_slab": [-9.1, -5.18], "upper_half": [-9.1, -5.18]}}}, "rise_of_the_vacuum_level_over_the_held_atoms'_potential": {"r²SCAN+rVV10": -0.54, "RPBE": -0.5, "rev-vdW-DF2": -0.52, "HSE06": -0.55}}, "other_structures": {"others_that_r²SCAN+rVV10_relaxed_to_within_0.01_to_0.2_eV_a_cell": 3, "some_with_other_sites_or_bonds (which needn't be the next lowest)": [{"r²SCAN+rVV10_energy_above_this_one_eV_a_cell": 0.06, "added_atoms": "2 F bonded to 2 Ti; 2 H bonded to 1 O. Broken bonds of the surface's own: 1."}, {"r²SCAN+rVV10_energy_above_this_one_eV_a_cell": 0.6, "added_atoms": "2 H bonded to 1 O; 1 F bonded to 1 Ti; 1 F bonded to 2 Ti. Broken bonds of the surface's own: 0."}]}, "structure": {"about": "Relaxed in r²SCAN+rVV10, in Cartesian Å, and without its 66 deepest atoms.", "cell": [[11.325, 0.0, 0.0], [0.0, 11.325, 0.0], [0.0, 0.0, 30.0]], "added": ["H 7.23 5.67 13.25", "H 7.46 7.13 12.66", "F 7.54 1.98 12.53", "F 7.53 3.82 10.90"], "others": ["O 7.50 6.17 12.47", "F 7.51 8.92 12.39", "F 3.83 6.20 12.14", "F 11.29 6.22 12.12", "F 0.02 8.81 12.12", "F 3.75 8.79 12.11", "O 11.32 3.55 11.24", "O 3.78 3.55 11.23", "O 11.28 0.17 11.21", "O 3.81 0.17 11.21", "O 7.54 11.29 10.87", "Ti 7.54 1.75 10.77", "Ti 0.01 5.23 10.68", "Ti 3.76 5.23 10.68", "Ti 11.32 9.80 10.67", "Ti 7.54 9.53 10.67", "Ti 3.77 9.79 10.67", "Ti 11.30 1.86 10.50", "Ti 3.79 1.85 10.49", "Ti 7.55 5.63 10.43", "F 7.57 7.49 10.37", "O 1.88 9.57 10.24", "O 1.89 5.49 10.24", "O 9.44 9.44 10.24", "O 5.64 9.43 10.24", "O 9.39 1.92 10.21", "O 5.70 1.91 10.21", "O 9.44 5.53 10.20", "O 5.65 5.54 10.20", "O 1.88 1.87 10.18", "O 0.00 9.43 8.69", "O 3.76 9.43 8.69", "O 0.01 5.57 8.68", "O 3.75 5.57 8.68", "O 11.30 1.86 8.62", "O 7.54 9.42 8.62", "O 3.78 1.86 8.62", "O 7.54 1.88 8.59", "O 7.55 5.56 8.58", "Ti 1.88 9.38 8.28", "Ti 9.42 9.38 8.27", "Ti 5.67 9.38 8.27", "Ti 1.88 5.63 8.24", "Ti 9.36 1.86 8.23", "Ti 5.73 1.86 8.23", "Ti 1.88 1.86 8.22", "Ti 5.59 5.62 8.22", "Ti 9.50 5.62 8.22"]}, "run_times": ["r²SCAN+rVV10 relaxation of the starting surface in our DFT code, with other functionals' single points (114 atoms): 867 s on 16 vCPUs (AMD EPYC).", "r²SCAN+rVV10 relaxations of a gas in our DFT code, with other functionals' single points, 3 runs (2 to 5 atoms): 167 to 1,851 s each on 8 vCPUs (AMD EPYC).", "relaxations with the treatment undone, on the learned potential PET-MAD-S (1.6): 83 s on 16 vCPUs (Intel Xeon).", "HSE06 single points in our DFT code, from r²SCAN+rVV10's states (114 atoms): 2,371 s on 32 vCPUs (Intel Xeon).", "basin hopping on the learned potentials PET-MAD-XS and PET-MAD-S (1.6), 2 runs (118 atoms): 1,062 to 1,241 s each on 16 vCPUs (AMD EPYC, Intel Xeon).", "random changes to structures, with no calculation, 2 runs: 7 to 8 s each on 4 vCPUs (AMD EPYC).", "relaxations with a learned potential, and not DFT, 2 runs (118 atoms): 14 to 28 s each on one shared H100.", "r²SCAN+rVV10 relaxations of a coverage's candidates in our DFT code, with other functionals' single points (118 atoms): 5,450 s on 16 vCPUs (Intel Xeon).", "r²SCAN+rVV10 relaxations of the surfaces that products leave behind, in our DFT code, with other functionals' single points (113 atoms): 1,262 s on 16 vCPUs (AMD EPYC).", "HSE06 single points in our DFT code, from r²SCAN+rVV10's states (118 atoms): 118 s on one H100."]}